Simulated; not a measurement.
{"formula": "BeSe", "space_group": "P6_3mc", "property": "Seebeck coefficient against doping and temperature", "of": {"carriers": "holes"}, "method": {"name": "Boltzmann equation at a constant relaxation time, on r²SCAN's bands with spin–orbit coupling", "program": "The DFT code and BoltzTraP2 26.3.1", "known_error": "In our only tests with gaps over 1 eV in r²SCAN, on three oxides and TiCoSb, whose gaps reach 2.2 eV, it fell short of all 14 measured coefficients, typically by a third."}, "notes": ["BoltzTraP2 interpolated the bands from 321 k-points that symmetry leaves distinct, and misses further points near the edges by about 1 meV.", "Each mass is that of one parabolic band with as many holes and the same conductivity or Seebeck coefficient.", "The values without an axis are for grains of all orientations side by side.", "While one sign of carrier conducts, the coefficient depends on how the relaxation time changes with energy, and not on its length. The second set of values has scattering in proportion to the density of states, which in doped crystals missed measurements by more, nearly always falling short, and sometimes had the wrong sign.", "Doping only moves the Fermi level in the static crystal's bands, which is crude at 10²¹ per cm³. Phonon drag and polarons are left out, and whether the crystal can be so doped or so heated isn't calculated.", "The remaining notes are on the crystal's structure and ground state.", "The gap in r²SCAN is typically 20 to 30% too narrow, by our tests."], "caution": "Some of these results are doubtful; see the notes after them.", "values": {"net_doping_per_cm3": [1e+18, 1e+19, 1e+20, 1e+21], "seebeck_coefficient_microvolt_per_K": {"300 K": [432, 244, 112, 34], "600 K": [562, 367, 194, 69], "900 K": [635, 438, 251, 103]}, "seebeck_coefficient_with_scattering_by_density_of_states_microvolt_per_K": {"300 K": [353, 168, 51, 15], "600 K": [469, 276, 117, 32], "900 K": [543, 347, 170, 51]}, "seebeck_coefficient_by_axis_microvolt_per_K": {"a": {"300 K": [424, 236, 105, 34], "600 K": [553, 358, 188, 69], "900 K": [628, 432, 246, 102]}, "c": {"300 K": [466, 277, 132, 35], "600 K": [590, 394, 210, 71], "900 K": [652, 455, 263, 107]}}, "conductivity_over_relaxation_time_1e18_per_ohm_m_s": {"300 K": [0.044, 0.42, 3.5, 32], "600 K": [0.037, 0.37, 3.5, 31], "900 K": [0.035, 0.35, 3.4, 31]}, "conductivity_over_relaxation_time_by_axis_1e18_per_ohm_m_s": {"a": {"300 K": [0.053, 0.5, 3.9, 33], "600 K": [0.042, 0.41, 3.8, 33], "900 K": [0.038, 0.37, 3.6, 32]}, "c": {"300 K": [0.025, 0.25, 2.8, 29], "600 K": [0.027, 0.28, 2.9, 29], "900 K": [0.029, 0.29, 2.9, 28]}}, "fermi_level_below_the_valence_band_top_eV": {"300 K": [-0.06, 0.0, 0.1, 0.36], "600 K": [-0.19, -0.07, 0.07, 0.35], "900 K": [-0.35, -0.17, 0.02, 0.33]}, "conductivity_mass_in_electron_masses": {"300 K": [0.65, 0.67, 0.8, 0.88], "600 K": [0.76, 0.77, 0.81, 0.9], "900 K": [0.81, 0.82, 0.84, 0.92]}, "seebeck_mass_in_electron_masses": {"300 K": [0.62, 0.65, 0.89, 1.1], "600 K": [0.85, 0.87, 0.98, 1.2], "900 K": [1.0, 1.0, 1.1, 1.2]}, "highest_power_factor_over_relaxation_time_1e10_W_per_m_K2_s": {"300 K": 5.2, "600 K": 17, "900 K": 33}, "doping_at_that_power_factor_per_cm3": {"300 K": 3e+20, "600 K": 4e+20, "900 K": 1e+21}, "seebeck_coefficient_at_that_power_factor_microvolt_per_K": {"300 K": 77, "600 K": 112, "900 K": 103}, "with_a_coefficient_of_at_least_100_microvolt_per_K": {"highest_power_factor_over_relaxation_time_1e10_W_per_m_K2_s": {"300 K": 4.8}, "doping_at_that_power_factor_per_cm3": {"300 K": 1e+20}, "seebeck_coefficient_at_that_power_factor_microvolt_per_K": {"300 K": 101}}, "gap_of_these_bands_eV": 3.56}, "structure": {"cell": {"a": 3.64, "c": 6.004}, "sites": [["Be", "2b", "1/3", "2/3", 0], ["Se", "2b", "1/3", "2/3", 0.3738]], "relaxed_in": "r²SCAN", "starting_structure": "a calculated one from the Alexandria database"}, "ground_state": {"method": "r²SCAN", "program": "dft", "energy_above_hull_meV_per_atom": 7, "magnetic_order": "none"}, "notes_on_the_results": {"notes": ["The bands have a gap of 3.56 eV, against a gap of 3.71 eV without spin–orbit coupling.", "Within 0.3 eV of their top, the valence bands have maxima at Γ (one valley) and at Γ (one valley, 0.10 eV lower).", "The highest power factor is sought among the dopings of 10¹⁷ to 10²¹ per cm³ that give the coefficient the carriers' own sign, and leave the Fermi level within 0.5 eV of the gap. At 900 K it is still rising at one of those limits. At 300 K its coefficient is under 100 μV/K in size, so the carriers' own conduction of heat would leave a poor thermoelectric.", "The remaining notes are on the crystal's structure and ground state.", "The crystal lies 7 meV per atom above another structure of this formula, one from the Materials Project in space group F-43m."]}, "run_times": {"this_property": ["r²SCAN+SOC single point with band energies (4 atoms, 196 k-points, bands at 56 k-points): 12 s on 4 vCPUs (AMD EPYC).", "r²SCAN+SOC single point with band energies, 2 runs (4 atoms, 196 k-points): 9 s (bands at 147 k-points) and 10 s (bands at 158 k-points) on 16 vCPUs (AMD EPYC).", "BoltzTraP2, band interpolation and Boltzmann transport (4 atoms, 12 bands, 321 irreducible k-points): 12 s on 4 vCPUs (AMD EPYC).", "BoltzTraP2, band interpolation and search for valleys (4 atoms, 12 bands, 321 irreducible k-points): 6 s on 4 vCPUs (AMD EPYC).", "Together these used 7.1 vCPU-minutes."]}}